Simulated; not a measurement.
{"molecule": "Hf(iPr)Cl3", "what": "How trichloro(isopropyl)hafnium ionises, takes up an electron and breaks into ions, in the gas", "formula": "C3H7Cl3Hf", "ligands": {"iPr": "isopropyl"}, "about": "Each species is calculated as one molecule in vacuum, in its lowest form found. Molecules are chosen to fill series, and some have never been made.", "series": ["The ions of M(iPr)Cl3, in the gas", "The ions of HfCl3X, in the gas", "The ions of Hf(iPr)X3, in the gas", "Ions by the loss of iPr from M(iPr)Cl3, in the gas", "Ions by the loss of X from HfCl3X, in the gas", "Ions by the loss of iPr from Hf(iPr)X3, in the gas", "Ions by the loss of Cl from M(iPr)Cl3, in the gas", "Ions by the loss of Cl from HfCl3X, in the gas", "Ions by the loss of X from Hf(iPr)X3, in the gas"], "method": {"program": "PySCF 2.15.1, with density fitting. Our own code converges most of its orbitals, by direct minimisation, moves the atoms, and does some of its sums in a faster order.", "structures": "Relaxed in ωB97X-D3(BJ) and def2-TZVP (def2-SVP on C and H past 12 atoms), with core potentials beyond Kr, and with diffuse s and p functions for an anion. Differences of its forces gave the harmonic vibrations. Hirshfeld's charges and spins rest on spherical, spin-restricted Hartree–Fock atoms in their ground configurations, with fractional fillings.", "search": "A neutral's shapes, conformers and spins were searched with the learned potential OrbMol-v2, and then with DFT. Each ion was relaxed in its likely spins, first in def2-SVP, from the neutral's structure, from forms that the potential proposed and, with up to 8 atoms, from stretched and bent ones. It's the lowest form that any start reached, even if its bonds changed. Other isomers weren't searched for, and may lie lower. For Hf(iPr)Cl2, a low form with other bonds that the search had passed over was then tried in ωB97M-V. The ions of Hf(iPr)Cl2 also started from its new form. Whatever its spin, such a further form is given only if, with the shared terms, it's over 0.05 eV below the first in ωB97M-V, and below it in another functional too.", "energies": "Differences of single points on those structures, with all electrons and scalar relativity (X2C), in x2c-TZVPPall with diffuse s, p and d functions (on H, x2c-TZVPall with a diffuse s). Each electronic state is the lowest found in ωB97X-D3(BJ), and the other methods start from it. Open shells are unrestricted, and so is a singlet where that was found to lower it. The main method is ωB97M-V, whose VV10 term is added after convergence, and B2GP-PLYP is a double hybrid. Each species has the spin that is lowest in ωB97M-V, unless all three other functionals put another lower. PBE0, and r²SCAN more so, tend to spread a hole or an extra electron too widely, which makes such ions too stable. An anion counts only if it holds its electron, in ωB97M-V and at its own structure, since the energy of one that doesn't depends on the basis.", "CCSD(T)": "On BHandHLYP's determinant of the same state, in x2c-QZVPPall with diffuse s to f functions (on H, x2c-TZVPPall with diffuse s and p). The empty orbitals are cut to the natural ones with fillings over about 10⁻⁴, and MP2 adds the rest. The valence is correlated, with the outer core of groups 1 to 12 and the filled d shell of groups 13 and 14. It isn't extrapolated to a complete basis.", "shared_terms": "Every method's value includes the same spin–orbit shift, from two-component X2C with Boettger's screening, in a split-valence basis, with 30% exact and 70% non-collinear Slater exchange, whose spin part is scaled where a transition metal's spin would otherwise change. In tests that scaling itself lowered a state by up to 0.14 eV (2% of an ionisation energy), and which states had it isn't recorded. The shift can also miss much of a degenerate level's lowering, which matters most in small radicals of heavy metals. Adiabatic values and thresholds are for 0 K, with the same unscaled zero-point energies. Vertical ones have none. An affinity is positive where the anion lies below the neutral.", "neutrals_whose_search_was_refined_in_PBE0-D3(BJ)_in_dft": ["Hf(iPr)Cl3", "HfCl3", "iPr"]}, "checks_against_measurements": ["On 24 measured vertical ionisation energies of transition metals' compounds (d⁰ and d¹⁰ halides and oxides, metallocenes and two carbonyls), ωB97M-V is off by a mean of 0.22 eV (2.3%), which passes the limit of 5% that was set beforehand, as do its trends. It had no case like this one, so this counts as unchecked.", "On 23 measured adiabatic ionisation energies of transition metals' compounds (small oxides, carbonyls, Cp compounds and three monofluorides), ωB97M-V is off by a mean of 0.22 eV (2.9%), which passes the limit of 5% that was set beforehand, as do its trends. It had no case like this one, so this counts as unchecked.", "On 36 measured adiabatic electron affinities of transition metals' compounds (mostly oxides and carbonyls, with only two halides), ωB97M-V is off by a mean of 0.20 eV (9.8%), which passes the limit of 12% that was set beforehand, as do its trends. It had no case like this one, so this counts as unchecked.", "On 14 measured vertical detachment energies (two thirds of them of metal halides' closed-shell anions), ωB97M-V is off by a mean of 0.13 eV (2.7%), but that is too few to judge. It gave no value for 1 more. Its mean signed error is -2.0%, and its largest is 0.22 eV. Its differences between related molecules are 17% off, and 5 of the 5 that are clearly not zero have the right sign. The other methods' mean errors are PBE0-D3(BJ) 11.1% on 14, r²SCAN-D4 15.0% on 14, B2GP-PLYP-D3(BJ) 5.4% on 14, CCSD(T) 1.2% on 14.", "On 16 measured thresholds of dissociative ionisation (of halomethanes, three hydrides and three carbonyls), ωB97M-V is off by a mean of 0.25 eV (2.1%), which passes the limit of 3% that was set beforehand, as do its trends. It had no case like this one, so this counts as unchecked.", "Vertical affinities and the other thresholds have no check of their own."], "check_of_the_search": "120 of these molecules, of up to 25 atoms, were drawn at random and calculated again from other starts, with twice the search. Of 63 main-group ones, 59 kept their ionisation energies and adiabatic affinity within 0.05 eV (about 0.5% of an ionisation energy), and in 1 a value changed by over 0.2 eV or only one search found the ion. Of 57 with a transition metal, 54 kept their ionisation energies and adiabatic affinity within 0.05 eV (about 0.5% of an ionisation energy), and in none a value changed by over 0.2 eV or only one search found the ion.", "check_in_a_second_code": "Psi4 1.11 repeated ωB97M-V's single points for 56 small molecules drawn at random, from its own first guess and with no search for the electronic state. Of 99 adiabatic ionisation energies and affinities, 88 agree within 0.02 eV (about 0.2% of an ionisation energy, or 1% of an affinity), and 9 differ by over 0.1 eV. In 8 of those Psi4's total energies are the higher, as they would be if it stopped in a higher state. The median difference is 0.3 meV. ", "ionisation": {"vertical_ionisation_energy": {"eV": {"ωB97M-V": 9.4, "PBE0-D3(BJ)": 9.23, "r²SCAN-D4": 9.09, "B2GP-PLYP-D3(BJ)": 9.35, "CCSD(T)": 9.44}, "agreement": "They agree on its sign, and span 0.35 eV (4% of ωB97M-V's).", "of_which_eV": {"spin–orbit": 0.0}}, "adiabatic_ionisation_energy": {"eV": {"ωB97M-V": 8.58, "PBE0-D3(BJ)": 8.42, "r²SCAN-D4": 8.3, "B2GP-PLYP-D3(BJ)": 8.55, "CCSD(T)": 8.66}, "agreement": "They agree on its sign, and span 0.36 eV (4% of ωB97M-V's).", "of_which_eV": {"zero-point": -0.04, "spin–orbit": 0.0}}, "the_ion's_relaxation_from_the_neutral's_structure_in_ωB97M-V_eV": -0.78, "the_orbital_that_is_emptied_in_ωB97M-V": {"percent_on": {"C 2p": 57, "H 1s": 16, "Hf 5d": 16}, "rms_radius_Å": 1.7, "without_that_electron_it_is_a": "doublet"}}, "attachment": {"vertical_electron_affinity": {"eV": {"ωB97M-V": 0.21, "PBE0-D3(BJ)": 0.25, "r²SCAN-D4": 0.28, "B2GP-PLYP-D3(BJ)": 0.05, "CCSD(T)": 0.06}, "agreement": "They leave its sign open, as one is within 0.05 eV of zero, and span 0.23 eV (110% of ωB97M-V's).", "of_which_eV": {"spin–orbit": 0.05}}, "adiabatic_electron_affinity": {"eV": {"ωB97M-V": 0.78, "PBE0-D3(BJ)": 0.74, "r²SCAN-D4": 0.75, "B2GP-PLYP-D3(BJ)": 0.68, "CCSD(T)": 0.77}, "agreement": "They agree on its sign, and span 0.10 eV (13% of ωB97M-V's).", "of_which_eV": {"zero-point": 0.03, "spin–orbit": -0.02}}, "anion's_vertical_detachment_energy": {"eV": {"ωB97M-V": 1.81, "PBE0-D3(BJ)": 1.79, "r²SCAN-D4": 1.83, "B2GP-PLYP-D3(BJ)": 1.72, "CCSD(T)": 1.74}, "agreement": "They agree on its sign, and span 0.11 eV (6% of ωB97M-V's).", "of_which_eV": {"spin–orbit": 0.01}}, "the_ion's_relaxation_from_the_neutral's_structure_in_ωB97M-V_eV": -0.61, "the_extra_electron's_orbital_in_the_relaxed_anion_in_ωB97M-V": {"percent_on": {"Hf 5d": 66, "Hf 6s": 18, "Cl 3p": 7, "beyond the free atoms' filled and partly filled shells": 8}, "rms_radius_Å": 1.8, "without_that_electron_it_is_a": "singlet"}}, "breaking": {"a_threshold_is": "The least energy that an electron has to bring, for two parts at rest in their lowest forms. An ion can appear later than that, since no barrier or rate of breaking is calculated, and attachment happens only at the molecule's resonances, which aren't calculated either. A negative threshold means that the step gives out energy. To break a bond into neutrals or an ion pair, an electron usually has to excite the molecule first, which can take several eV more than the energy given. Only the breaks that are listed were calculated, and another, such as one within a ligand or the loss of H2 or HX, may need less.", "breaks": [{"parts": [{"species": "HfCl3", "name": "hafnium trichloride", "spins": {"HfCl3": "doublet", "HfCl3⁺": "singlet", "HfCl3⁻": "singlet"}, "in_ωB97M-V_eV": {"adiabatic ionisation energy": 7.78, "adiabatic electron affinity": 1.34}}, {"species": "iPr", "name": "isopropyl radical", "spins": {"iPr": "doublet", "iPr⁺": "singlet", "iPr⁻": "singlet"}, "in_ωB97M-V_eV": {"adiabatic ionisation energy": 7.24, "adiabatic electron affinity": -0.29}}], "thresholds": [{"bond dissociation energy at 0 K": "Hf(iPr)Cl3 → HfCl3 + iPr", "eV": {"ωB97M-V": 3.04, "PBE0-D3(BJ)": 2.93, "r²SCAN-D4": 2.81, "B2GP-PLYP-D3(BJ)": 3.08, "CCSD(T)": 3.05}, "agreement": "They agree on its sign, and span 0.27 eV (9% of ωB97M-V's).", "of_which_eV": {"zero-point": -0.11, "spin–orbit": 0.05}}, {"dissociative ionisation": "e⁻ + Hf(iPr)Cl3 → HfCl3⁺ + iPr + 2 e⁻", "eV": {"ωB97M-V": 10.82, "PBE0-D3(BJ)": 10.68, "r²SCAN-D4": 10.59, "B2GP-PLYP-D3(BJ)": 10.83, "CCSD(T)": 10.85}, "agreement": "They agree on its sign, and span 0.26 eV (2% of ωB97M-V's).", "of_which_eV": {"zero-point": -0.1, "spin–orbit": 0.03}, "dissociation_energy_of_Hf(iPr)Cl3⁺_into_these_in_ωB97M-V_eV": 2.24}, {"dissociative ionisation": "e⁻ + Hf(iPr)Cl3 → HfCl3 + iPr⁺ + 2 e⁻", "eV": {"ωB97M-V": 10.28, "PBE0-D3(BJ)": 10.3, "r²SCAN-D4": 10.23, "B2GP-PLYP-D3(BJ)": 10.41, "CCSD(T)": 10.46}, "agreement": "They agree on its sign, and span 0.23 eV (2% of ωB97M-V's).", "of_which_eV": {"zero-point": -0.1, "spin–orbit": 0.05}, "dissociation_energy_of_Hf(iPr)Cl3⁺_into_these_in_ωB97M-V_eV": 1.7}, {"dissociative attachment": "e⁻ + Hf(iPr)Cl3 → HfCl3⁻ + iPr", "eV": {"ωB97M-V": 1.7, "PBE0-D3(BJ)": 1.73, "r²SCAN-D4": 1.71, "B2GP-PLYP-D3(BJ)": 1.75, "CCSD(T)": 1.6}, "agreement": "They agree on its sign, and span 0.15 eV (9% of ωB97M-V's).", "of_which_eV": {"zero-point": -0.13, "spin–orbit": 0.04}, "dissociation_energy_of_Hf(iPr)Cl3⁻_into_these_in_ωB97M-V_eV": 2.48}, {"dissociative attachment": "e⁻ + Hf(iPr)Cl3 → HfCl3 + iPr⁻", "eV": {"ωB97M-V": 3.33, "PBE0-D3(BJ)": 3.34, "r²SCAN-D4": 3.23, "B2GP-PLYP-D3(BJ)": 3.42, "CCSD(T)": 3.27}, "agreement": "They agree on its sign, and span 0.19 eV (6% of ωB97M-V's).", "of_which_eV": {"zero-point": -0.17, "spin–orbit": 0.05}, "dissociation_energy_of_Hf(iPr)Cl3⁻_into_these_in_ωB97M-V_eV": 4.11}, {"ion pair": "e⁻ + Hf(iPr)Cl3 → HfCl3⁻ + iPr⁺ + e⁻", "eV": {"ωB97M-V": 8.94, "PBE0-D3(BJ)": 9.1, "r²SCAN-D4": 9.13, "B2GP-PLYP-D3(BJ)": 9.08, "CCSD(T)": 9.01}, "agreement": "They agree on its sign, and span 0.19 eV (2% of ωB97M-V's).", "of_which_eV": {"zero-point": -0.12, "spin–orbit": 0.04}}]}, {"parts": [{"species": "Hf(iPr)Cl2", "name": "dichloro(isopropyl)hafnium", "spins": {"Hf(iPr)Cl2": "doublet", "Hf(iPr)Cl2⁺": "singlet", "Hf(iPr)Cl2⁻": "singlet"}, "in_ωB97M-V_eV": {"adiabatic ionisation energy": 6.58, "adiabatic electron affinity": 0.98}}, {"species": "Cl", "name": "chlorine atom", "spins": {"Cl": "doublet", "Cl⁺": "triplet", "Cl⁻": "singlet"}, "in_ωB97M-V_eV": {"adiabatic ionisation energy": 12.99, "adiabatic electron affinity": 3.59}}], "thresholds": [{"bond dissociation energy at 0 K": "Hf(iPr)Cl3 → Hf(iPr)Cl2 + Cl", "eV": {"ωB97M-V": 5.44, "PBE0-D3(BJ)": 5.37, "r²SCAN-D4": 5.4, "B2GP-PLYP-D3(BJ)": 5.49, "CCSD(T)": 5.43}, "agreement": "They agree on its sign, and span 0.12 eV (2% of ωB97M-V's).", "of_which_eV": {"zero-point": -0.04, "spin–orbit": -0.03}}, {"dissociative ionisation": "e⁻ + Hf(iPr)Cl3 → Hf(iPr)Cl2⁺ + Cl + 2 e⁻", "eV": {"ωB97M-V": 12.02, "PBE0-D3(BJ)": 11.95, "r²SCAN-D4": 12.01, "B2GP-PLYP-D3(BJ)": 12.03, "CCSD(T)": 12.03}, "agreement": "They agree on its sign, and span 0.08 eV (1% of ωB97M-V's).", "of_which_eV": {"zero-point": -0.03, "spin–orbit": -0.05}, "dissociation_energy_of_Hf(iPr)Cl3⁺_into_these_in_ωB97M-V_eV": 3.44}, {"dissociative ionisation": "e⁻ + Hf(iPr)Cl3 → Hf(iPr)Cl2 + Cl⁺ + 2 e⁻", "eV": {"ωB97M-V": 18.43, "PBE0-D3(BJ)": 18.34, "r²SCAN-D4": 18.43, "B2GP-PLYP-D3(BJ)": 18.38, "CCSD(T)": 18.33}, "agreement": "They agree on its sign, and span 0.10 eV (1% of ωB97M-V's).", "of_which_eV": {"zero-point": -0.04, "spin–orbit": -0.01}, "dissociation_energy_of_Hf(iPr)Cl3⁺_into_these_in_ωB97M-V_eV": 9.85}, {"dissociative attachment": "e⁻ + Hf(iPr)Cl3 → Hf(iPr)Cl2⁻ + Cl", "eV": {"ωB97M-V": 4.46, "PBE0-D3(BJ)": 4.53, "r²SCAN-D4": 4.66, "B2GP-PLYP-D3(BJ)": 4.49, "CCSD(T)": 4.28}, "agreement": "They agree on its sign, and span 0.38 eV (9% of ωB97M-V's).", "of_which_eV": {"zero-point": -0.08, "spin–orbit": -0.03}, "dissociation_energy_of_Hf(iPr)Cl3⁻_into_these_in_ωB97M-V_eV": 5.24}, {"dissociative attachment": "e⁻ + Hf(iPr)Cl3 → Hf(iPr)Cl2 + Cl⁻", "eV": {"ωB97M-V": 1.85, "PBE0-D3(BJ)": 1.85, "r²SCAN-D4": 1.83, "B2GP-PLYP-D3(BJ)": 1.98, "CCSD(T)": 1.9}, "agreement": "They agree on its sign, and span 0.15 eV (8% of ωB97M-V's).", "of_which_eV": {"zero-point": -0.04, "spin–orbit": 0.01}, "dissociation_energy_of_Hf(iPr)Cl3⁻_into_these_in_ωB97M-V_eV": 2.64}, {"ion pair": "e⁻ + Hf(iPr)Cl3 → Hf(iPr)Cl2⁺ + Cl⁻ + e⁻", "eV": {"ωB97M-V": 8.43, "PBE0-D3(BJ)": 8.43, "r²SCAN-D4": 8.44, "B2GP-PLYP-D3(BJ)": 8.52, "CCSD(T)": 8.51}, "agreement": "They agree on its sign, and span 0.09 eV (1% of ωB97M-V's).", "of_which_eV": {"zero-point": -0.03, "spin–orbit": -0.01}}]}], "notes": ["In ωB97M-V the lowest dissociative ionisation here is e⁻ + Hf(iPr)Cl3 → HfCl3 + iPr⁺ + 2 e⁻, at 10.28 eV. It's the lowest in the other methods too.", "In ωB97M-V the lowest dissociative attachment here is e⁻ + Hf(iPr)Cl3 → HfCl3⁻ + iPr, at 1.70 eV. It's the lowest in the other methods too."]}, "structures": [{"species": "Hf(iPr)Cl3", "spin": "singlet", "in_ωB97X-D3(BJ)": {"parts": [{"part": "Hf", "count": 1, "Hirshfeld_charge_e": 0.66}, {"part": "iPr", "count": 1, "distances_Å": {"Hf–C": 2.169}, "Hirshfeld_charge_e": -0.1}, {"part": "Cl", "count": 3, "distances_Å": {"Hf–Cl": 2.334}, "Hirshfeld_charge_e": -0.19}], "angles_degrees": {"C–Hf–Cl": [105], "Cl–Hf–Cl": [113, 114]}, "zero_point_energy_eV": 2.61, "atoms_Å": "Hf 0.000 0.000 0.000; C -0.426 -2.361 1.903; C -1.167 -1.668 0.749; C -1.499 -2.630 -0.402; H 0.541 -2.774 1.570; H -0.226 -1.675 2.742; H -1.014 -3.206 2.304; H -2.107 -1.221 1.134; H -0.583 -3.066 -0.838; H -2.054 -2.134 -1.215; H -2.119 -3.473 -0.051; Cl 1.959 -0.970 -0.816; Cl -1.325 0.979 -1.651; Cl 0.328 1.390 1.844"}}, {"species": "Hf(iPr)Cl3⁺", "spin": "doublet", "⟨S²⟩_in_ωB97M-V": 0.75, "starts_relaxed": {"by the learned potential": 20, "by DFT": 3}, "in_ωB97X-D3(BJ)": {"parts": [{"part": "Hf", "count": 1, "Hirshfeld_charge_e": 0.73, "Hirshfeld_spin": 0.18}, {"part": "iPr", "count": 1, "distances_Å": {"Hf–C": 2.383}, "Hirshfeld_charge_e": 0.53, "Hirshfeld_spin": 0.8}, {"part": "Cl", "count": 3, "distances_Å": {"Hf–Cl": 2.279}, "Hirshfeld_charge_e": -0.09, "Hirshfeld_spin": 0.0}], "angles_degrees": {"C–Hf–Cl": [100, 108, 110], "Cl–Hf–Cl": [111, 112, 115]}, "zero_point_energy_eV": 2.566, "atoms_Å": "Hf 0.000 0.000 0.000; C -0.487 0.985 -3.034; C -1.135 1.205 -1.714; C -2.379 0.466 -1.308; H -0.442 -0.081 -3.315; H 0.509 1.445 -3.099; H -1.118 1.478 -3.806; H -0.945 2.173 -1.209; H -2.488 0.274 -0.216; H -3.243 1.133 -1.504; H -2.523 -0.472 -1.861; Cl 2.140 0.705 -0.348; Cl -0.233 -2.234 -0.414; Cl -0.756 0.671 2.049"}}, {"species": "Hf(iPr)Cl3⁻", "spin": "doublet", "⟨S²⟩_in_ωB97M-V": 0.75, "starts_relaxed": {"by the learned potential": 20, "by DFT": 3}, "in_ωB97X-D3(BJ)": {"parts": [{"part": "Hf", "count": 1, "Hirshfeld_charge_e": 0.38, "Hirshfeld_spin": 0.83}, {"part": "iPr", "count": 1, "distances_Å": {"Hf–C": 2.258}, "Hirshfeld_charge_e": -0.38, "Hirshfeld_spin": 0.06}, {"part": "Cl", "count": 3, "distances_Å": {"Hf–Cl": 2.433}, "Hirshfeld_charge_e": -0.33, "Hirshfeld_spin": 0.04}], "angles_degrees": {"C–Hf–Cl": [93, 132], "Cl–Hf–Cl": [100, 147]}, "zero_point_energy_eV": 2.579, "atoms_Å": "Hf 0.000 0.000 0.000; C 2.028 -1.278 -2.193; C 1.471 -1.521 -0.788; C 2.602 -1.646 0.245; H 2.733 -2.074 -2.515; H 2.576 -0.320 -2.242; H 1.225 -1.228 -2.949; H 0.906 -2.475 -0.792; H 2.215 -1.837 1.263; H 3.304 -2.474 0.009; H 3.203 -0.720 0.290; Cl -0.957 -1.566 1.598; Cl -2.030 0.959 -0.939; Cl 1.529 1.854 -0.366"}}], "run_times": ["ωB97X-D3(BJ) relaxations of a neutral species, with its vibrations, and its single points in four functionals and with spin–orbit coupling, and its ions at that structure, its Hartree–Fock orbitals and its dipole in small fields, in PySCF, 3 runs (13 to 14 atoms): 589 to 1,172 s each on 8 vCPUs (AMD EPYC).", "CCSD(T) in a quadruple-zeta basis, in PySCF, 6 runs (14 atoms): 868 to 9,253 s each on 32 vCPUs (AMD EPYC, Intel Xeon).", "search over the ions' shapes, conformers and spins, with the learned potential OrbMol-v2, 4 runs (4 to 14 atoms): 16 to 90 s each on 4 vCPUs (AMD EPYC).", "ωB97X-D3(BJ) relaxations of a cation, with its vibrations, and its single points in four functionals and with spin–orbit coupling, in PySCF, 3 runs (13 to 14 atoms): 218 to 821 s each on 8 vCPUs (AMD EPYC).", "ωB97X-D3(BJ) relaxations of an anion, with its vibrations, and its single points in four functionals and with spin–orbit coupling, in PySCF, 3 runs (13 to 14 atoms): 661 to 1,173 s each on 8 vCPUs (AMD EPYC, Intel Xeon).", "ωB97X-D3(BJ) relaxations of a neutral species, with its vibrations, and its single points in four functionals and with spin–orbit coupling, and its ions at that structure, its Hartree–Fock orbitals and its dipole in small fields, in PySCF, 3 runs (1 to 10 atoms): 20 to 545 s each on 4 vCPUs (AMD EPYC).", "CCSD(T) in a quadruple-zeta basis, in PySCF, 15 runs (4 to 13 atoms): 78 to 4,915 s each on 16 vCPUs (AMD EPYC, Intel Xeon).", "ωB97X-D3(BJ) relaxations of a cation, with its vibrations, and its single points in four functionals and with spin–orbit coupling, in PySCF, 3 runs (1 to 10 atoms): 14 to 374 s each on 4 vCPUs (AMD EPYC).", "ωB97X-D3(BJ) relaxations of an anion, with its vibrations, and its single points in four functionals and with spin–orbit coupling, in PySCF, 3 runs (1 to 10 atoms): 13 to 726 s each on 4 vCPUs (AMD EPYC).", "CCSD(T) in a quadruple-zeta basis, in PySCF, 6 runs (1 to 10 atoms): 6 to 134 s each on 4 vCPUs (AMD EPYC).", "search over shapes, conformers and spins, with the learned potential OrbMol-v2 (13 atoms): 25 s on 4 vCPUs (AMD EPYC)."]}